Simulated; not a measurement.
{"material": "amorphous Ge₁₃S₆₁Se₂₆", "family": "infrared chalcogenide glasses", "design": {"base": "S", "second": "Ge", "second_percent": 13, "third": "Se", "third_percent": 26, "fourth": null, "fourth_percent": 0}, "nominal_atomic_percent": {"Ge": 13.0, "S": 61.0, "Se": 26.0}, "method": "One cell of this glass, which learned potentials quenched from the melt and DFT then relaxed. One cell's values scatter about the glass's. The melts were cooled under a load, which was chosen to bring six trial glasses near their measured densities. So fast a quench leaves more disorder than a real glass has, and the composition may really crystallise or unmix. VASP then calculated the cells in r²SCAN+rVV10 at one k-point, without spin. A cell counts as relaxed if no force is over 0.15 eV/Å. A learned potential proposes how the ions follow a strain or a field, and directions in which it slides are pinned. That can leave one cell's modulus a fifth too high. The moduli are Voigt's averages, an upper bound. Neighbours are counted within 0.4 Å of the sum of their covalent radii but not across four-membered rings, and their means are over the atoms. The mean bond length averages each kind of bond's median. The formation energy is from the elements' crystals and molecules, whose runs had their own cutoff and k-meshes, with no correction. The electrons' responses are plain r²SCAN's. The spectrum is of independent electrons on a finer mesh, with the empty bands raised by HSE06's shift. Tauc's line is fitted where α is 100,000 to 400,000 per cm. The index is at 1550 nm, from that spectrum alone. The index leaves out the defects' absorption, below the Tauc gap or under 0.25 eV in r²SCAN. A nearly gapless cell's index can be a fifth from the others'.", "check_against_measurements": {"summary": "Against measurements on chalcogenide films and glasses, this method's mean error, and its root-mean-square error in a change, were: density 3% low and 4% (32 cases, and 1 with no value); Young's modulus 14% low and 20% (32 cases); index 7% high and 11% (18 cases); dielectric constant κ 4% high and 24% (8 cases, and 2 with no value); Tauc gap 22% low and 29% (27 cases). Over amorphous materials of all sorts, they were 1% high and 2% for 50 bond lengths, and 1% high and 13% for 53 coordination numbers. Between like materials the Tauc gap did no better than predicting no change. There were too few cases to judge dielectric constant κ. No formation energy or thermal conductivity was compared.", "properties": {"density": {"bar": "met", "least_change_taken_as_resolved": "10%"}, "Young's modulus": {"bar": "missed, with an error in a change of 20%, against a bar of 13% and 44% for predicting no change", "least_change_taken_as_resolved": "22%"}, "refractive index": {"bar": "missed, with an error in a change of 11%, against a bar of 3.5% and 22% for predicting no change", "least_change_taken_as_resolved": "13%"}, "mean bond length": {"bar": "missed, with an error in a change of 2.7% among films, against a bar of 2% and 22% for predicting no change", "least_change_taken_as_resolved": "4%"}, "mean coordination number": {"bar": "missed, with an error in a change of 13% (15% among films), against a bar of 10% and 69% for predicting no change", "least_change_taken_as_resolved": "17%"}}, "failed": {"Tauc gap, between like materials": "an error in a change of 29%, against a bar of 9% and 24% for predicting no change"}}, "atoms_in_the_cell": {"Ge": 13, "S": 61, "Se": 26}, "density_g_per_cm3": 2.879, "youngs_modulus_gpa": 10.082, "mean_coordination": 2.26, "mean_bond_length_angstrom": 2.212, "formation_energy_ev_per_atom": -0.043, "bulk_modulus_gpa": 8.485, "shear_modulus_gpa": 3.872, "failures": [], "structure_from_the_learned_potential": {"cubic_cell_side_angstrom": 14.071, "positions_angstrom": {"Ge": [[8.394, 12.759, 4.13], [11.026, 2.952, 3.863], [6.883, 3.483, 12.75], [8.655, 4.218, 1.556], [9.744, 4.918, 12.473], [4.168, 9.584, 4.826], [1.892, 12.017, 11.478], [1.366, 0.669, 5.069], [4.322, 13.051, 12.844], [9.554, 12.904, 0.667], [12.844, 1.141, 6.286], [4.036, 6.725, 4.12], [3.191, 5.109, 1.382]], "S": [[13.454, 4.137, 2.021], [5.13, 8.083, 11.054], [12.526, 13.768, 13.541], [4.944, 8.476, 3.062], [0.818, 8.535, 0.524], [0.669, 10.202, 1.622], [5.886, 3.718, 8.799], [3.725, 0.838, 7.342], [2.589, 3.141, 0.407], [8.658, 14.059, 2.332], [12.633, 4.557, 3.866], [12.982, 11.223, 7.59], [7.287, 2.656, 0.713], [2.15, 5.898, 3.184], [11.593, 1.571, 2.197], [8.352, 5.309, 7.012], [13.582, 2.087, 2.14], [2.329, 10.862, 4.611], [9.511, 0.311, 13.04], [2.687, 13.467, 6.346], [3.673, 7.762, 6.06], [2.228, 11.844, 9.266], [12.377, 0.46, 8.366], [0.007, 9.261, 10.63], [4.424, 5.061, 9.112], [11.791, 12.428, 0.868], [4.584, 2.005, 5.861], [6.149, 13.23, 11.515], [13.698, 5.956, 8.779], [5.364, 13.467, 9.632], [10.096, 7.004, 2.69], [11.13, 13.575, 12.051], [13.288, 4.782, 12.492], [10.517, 4.148, 0.348], [3.399, 11.023, 12.775], [6.184, 9.656, 11.744], [7.465, 10.384, 10.224], [7.613, 7.096, 6.286], [9.693, 11.942, 8.058], [5.372, 5.197, 1.895], [2.969, 6.433, 13.642], [11.353, 7.217, 1.078], [0.565, 2.473, 6.113], [6.34, 5.65, 12.874], [3.263, 3.589, 12.582], [1.49, 8.011, 11.115], [6.809, 11.227, 3.686], [2.11, 13.64, 2.042], [6.814, 3.957, 6.927], [8.637, 3.286, 11.398], [2.487, 1.233, 3.197], [2.911, 8.274, 0.372], [13.308, 2.821, 12.105], [13.697, 9.38, 7.179], [13.508, 13.653, 4.803], [10.872, 2.067, 5.902], [8.901, 3.482, 3.657], [11.081, 7.132, 6.958], [3.787, 12.502, 2.145], [9.972, 9.851, 13.227], [9.385, 10.708, 6.48]], "Se": [[11.548, 9.371, 0.636], [11.641, 5.728, 11.316], [6.55, 7.885, 8.009], [8.414, 8.674, 9.308], [12.417, 8.31, 5.671], [1.402, 6.115, 7.488], [4.962, 2.28, 12.005], [7.665, 0.228, 5.757], [8.225, 6.736, 12.405], [8.091, 6.543, 1.928], [3.326, 8.402, 9.767], [8.375, 10.868, 0.294], [0.758, 9.58, 3.793], [5.651, 0.697, 4.514], [12.103, 5.231, 7.438], [5.272, 13.561, 0.878], [2.695, 4.203, 7.864], [0.228, 0.633, 9.467], [0.37, 2.838, 10.09], [2.361, 0.172, 12.156], [5.445, 4.835, 4.085], [4.41, 11.528, 9.114], [5.817, 11.034, 5.697], [10.409, 11.694, 4.764], [11.399, 11.05, 9.166], [13.857, 11.054, 11.974]]}}, "structure_relaxed_by_dft": {"cubic_cell_side_angstrom": 14.189, "positions_angstrom": {"Ge": [[8.655, 12.916, 4.283], [11.277, 2.829, 3.591], [6.326, 3.209, 12.903], [8.683, 3.839, 1.153], [9.351, 3.685, 11.966], [4.204, 10.111, 5.281], [1.882, 11.687, 11.566], [1.642, 0.868, 5.32], [4.069, 13.079, 13.02], [9.623, 12.332, 0.824], [13.135, 1.404, 6.318], [4.077, 7.325, 4.257], [2.725, 5.681, 1.769]], "S": [[13.264, 4.102, 1.452], [5.897, 8.462, 11.613], [11.684, 13.87, 13.001], [4.193, 9.314, 3.206], [13.941, 9.232, 1.807], [0.241, 10.747, 2.987], [6.559, 4.066, 7.954], [4.222, 1.679, 7.124], [2.584, 3.564, 0.964], [9.022, 13.893, 2.314], [12.832, 4.45, 3.434], [13.195, 11.44, 8.075], [6.725, 2.775, 0.88], [2.192, 6.125, 3.89], [11.922, 1.291, 2.068], [8.805, 5.928, 6.297], [13.744, 2.127, 1.531], [2.315, 11.267, 5.729], [8.579, 13.316, 13.272], [3.239, 14.161, 6.647], [4.256, 8.11, 6.337], [2.248, 11.535, 9.339], [12.548, 0.759, 8.375], [0.69, 8.56, 11.078], [5.25, 5.349, 8.776], [11.8, 12.308, 0.168], [5.01, 2.432, 5.31], [5.688, 13.756, 11.565], [0.465, 5.861, 9.242], [4.825, 13.76, 9.713], [10.627, 6.58, 1.514], [10.101, 13.258, 11.875], [12.721, 4.32, 11.493], [10.29, 3.194, 13.935], [3.579, 10.915, 12.788], [6.634, 10.309, 11.968], [7.732, 10.908, 10.306], [8.117, 7.848, 6.455], [9.957, 12.514, 8.413], [4.782, 6.497, 1.362], [1.199, 6.673, 0.433], [11.534, 6.639, 13.9], [0.772, 2.706, 6.272], [6.437, 5.448, 12.691], [2.992, 4.132, 13.183], [2.417, 7.792, 11.755], [7.071, 11.351, 3.968], [1.899, 14.072, 2.108], [7.175, 4.719, 6.061], [7.739, 2.206, 11.513], [2.634, 1.338, 3.344], [1.461, 8.666, 0.678], [13.983, 2.799, 11.873], [13.66, 9.48, 8.122], [13.941, 13.899, 5.076], [11.174, 2.306, 5.77], [9.114, 3.272, 3.285], [11.587, 6.814, 8.067], [3.31, 12.591, 2.083], [9.397, 9.354, 13.437], [9.654, 11.171, 6.953]], "Se": [[11.499, 8.811, 13.302], [11.001, 3.575, 10.289], [7.37, 7.951, 8.541], [8.97, 9.176, 9.794], [12.255, 8.402, 6.73], [1.989, 6.772, 7.91], [4.141, 2.441, 12.378], [7.887, 0.478, 5.652], [8.288, 5.751, 11.503], [8.487, 6.214, 1.056], [4.09, 8.251, 10.29], [9.034, 10.092, 1.333], [0.747, 9.91, 5.05], [5.913, 0.767, 4.302], [13.066, 5.177, 7.879], [5.017, 13.469, 0.967], [3.368, 4.918, 7.522], [0.314, 0.396, 9.314], [0.99, 2.518, 9.998], [1.915, 13.905, 12.433], [5.73, 5.93, 3.294], [4.44, 11.623, 9.223], [6.075, 11.398, 5.991], [10.669, 12.016, 5.138], [11.662, 11.709, 9.666], [14.136, 10.477, 12.077]]}}, "run_times": ["melt and quench on a learned NEP in LAMMPS, and an anneal on PET-MAD-S 1.6, 6 runs (100 atoms): 959 to 1,061 s each on 4 vCPUs (AMD EPYC).", "r²SCAN+rVV10 relaxation in VASP, 6 runs (100 atoms): 614 to 1,530 s each on 16 vCPUs (AMD EPYC, Intel Xeon).", "r²SCAN response to a field in VASP, 4 runs (100 atoms): 1,880 to 3,095 s each on 16 vCPUs (AMD EPYC).", "r²SCAN+rVV10 force constants in VASP, 4 runs (100 atoms): 489 to 1,045 s each on 16 vCPUs (AMD EPYC, Intel Xeon).", "r²SCAN+rVV10 elastic constants in VASP, 6 runs (100 atoms): 709 to 1,262 s each on 16 vCPUs (AMD EPYC, Intel Xeon).", "HSE06 levels in VASP, 4 runs (100 atoms): 151 to 229 s each on 16 vCPUs (AMD EPYC, Intel Xeon).", "r²SCAN optical spectrum in VASP, 4 runs (100 atoms): 396 to 892 s each on 16 vCPUs (AMD EPYC, Intel Xeon)."]}